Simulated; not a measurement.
{"formula": "TbPS", "space_group": "Pnma", "property": "electric field gradients and quadrupole couplings", "method": {"name": "r²SCAN", "program": "our DFT code", "known_error": "In our tests on 74 crystals, 83 quadrupole couplings of various elements lay typically 10% from the measured ones, and within 25% four times in five, though small ones can be far off."}, "notes": ["The gradients are for atoms at rest. Vzz is the tensor's principal value of largest size. A coupling is the size of eQVzz/h, for the isotope's tabulated quadrupole moment Q (Stone, IAEA, INDC(NDS)-0833, 2021). A site's number counts its element's sites in the structure's order.", "Any hyperfine field from the 4f moments of Tb is left out.", "The remaining notes are on the crystal's structure and ground state.", "Tb is calculated as trivalent, with its 4f electrons held in the core, so their moment and levels are left out. Its PAW file is pslibrary's, regenerated with an added f projector that was set by agreement with VASP."], "values": {"sites": {"Tb1": {"Vzz_1e21_V_per_m2": null}, "Tb2": {"Vzz_1e21_V_per_m2": null}, "P": {"Vzz_1e21_V_per_m2": -11.3, "asymmetry": 0.6}, "S1": {"Vzz_1e21_V_per_m2": -2.26, "asymmetry": 0.13, "Vzz_axis": "along c (towards a neighbouring Tb)", "isotope": "33S", "quadrupole_coupling_size_MHz": 3.79, "highest_NQR_line_MHz": 1.9}, "S2": {"Vzz_1e21_V_per_m2": -1.96, "asymmetry": 0.71, "Vzz_axis": "towards a neighbouring Tb", "isotope": "33S", "quadrupole_coupling_size_MHz": 3.29, "highest_NQR_line_MHz": 1.78}}}, "structure": {"cell": {"a": 5.392, "b": 5.349, "c": 16.757}, "sites": [["Tb", "4c", 0.0136, 0.25, 0.1469], ["Tb", "4c", 0.4848, 0.25, 0.862], ["P", "8d", 0.2037, 0.539, 0.9973], ["S", "4c", 0.01, 0.25, 0.3162], ["S", "4c", 0.4861, 0.25, 0.689]], "relaxed_in": "r²SCAN", "starting_structure": "a calculated one from the Materials Project"}, "ground_state": {"method": "r²SCAN", "program": "our DFT code", "energy_above_hull_meV_per_atom": 0, "magnetic_order_without_4f_moments": "none"}, "notes_on_the_results": {"notes": ["In 10²¹ V/m², Vzz comes out as +7.03 (asymmetry 0.13) at Tb1 and +6.76 (asymmetry 0.51) at Tb2. That isn't given as a value, since the 4f electrons are frozen as a round shell, which leaves out their own gradient.", "By Löwdin's projections, S1's p orbital along the axis of Vzz holds 1.62 electrons, and the two across it 1.56 each on average; S2's p orbital along the axis of Vzz holds 1.62 electrons, and the two across it 1.56 each on average. These counts move charge from anions to cations, so they compare only between sites with like neighbours, and to about 0.03 electron. In our tests an imbalance of under 0.2 electron followed the gradient poorly.", "The remaining notes are on the crystal's structure and ground state.", "At its size, the gap in r²SCAN is typically 20 to 40% too narrow, by our tests, and can be under half the real one."]}, "run_times": {"this_property": ["Our DFT code, r²SCAN single point with electric field gradients (24 atoms, 100 k-points): 10 s on 16 vCPUs (AMD EPYC).", "Our DFT code, r²SCAN single point (24 atoms, 100 k-points): 14 s on 16 vCPUs (AMD EPYC).", "Together these used 6.4 vCPU-minutes."]}}